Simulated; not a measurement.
{"what": "The passage of one Br atom through monolayer 1H-WS₂ with two S vacancies, one in each face and as close as they can be.", "series": ["Non-metal atoms through monolayer 1H-WS₂ with two S vacancies, one in each face and as close as they can be (the atom changes)", "Br atoms through openings in monolayer 1H-WS₂ (the opening changes)", "Br atoms through sheets with two chalcogen vacancies, one in each face and as close as they can be (the sheet changes)"], "method": "Plane-wave PAW DFT in VASP 6.6.1, with Gaussian smearing of 0.01 eV, and a correction of the energy for the cell's dipole. Structures, and every value that names no other method, are from r²SCAN+rVV10 on Γ alone, at its own lattice constant. Structures, paths and vibrations are on quicker settings (450 eV, coarser grids and softer datasets), and the values under energies are single points at 500 eV. At each minimum and top the next lower total moment was tried too. So was the next higher, if the free guest and the empty sheet have that much, if moments were opposed, or if the gap for turning a spin was under 1.2 eV. Where a low-lying state had two or more unpaired electrons on separate atoms, one start with those opposed was tried as well. The values of HSE06+D3(BJ), rev-vdW-DF2, RPBE+D3(0) are single points at those structures, from r²SCAN+rVV10's lowest spin state and any of another total within 0.4 eV, and not their own minima or saddles. D3 is added by the library dftd3, with no three-body term. Each value under energies includes the change that r²SCAN+rVV10 gave on a shifted 2×2 k-mesh. The periodic cell is neutral, with one guest, and the sheet free-standing, with no substrate or field. Spin is collinear, with no spin–orbit coupling. Energies are static, with no zero-point or thermal terms, except where they say so.", "search": "The learned potential PET-MAD-S 1.6 proposed the structures: it dropped the atom on up to ten spots of each face (or of one, where they're alike) and put it at 16 random places in the sheet, all within 2.4 Å of the defect's middle, and relaxed 8 ways through, of which 2 had their minima relaxed in DFT. The minima and tops given here were then relaxed in r²SCAN+rVV10, with every atom free and the cell fixed, by our own optimiser. A hop's images were roughly relaxed across it, each with a spring to its proposed place, and its saddle was then converged with no spring. A saddle's order was tested only in the guest's own vibrations. The atom was also dropped into the widest channel in r²SCAN+rVV10 itself, and straight over the potential's best landing if that lay within the sheet and no other drop had reached it. The path is the lowest over all those hops, which may be joined through copies by symmetry. Hops that looked far lower than the highest weren't climbed. No path was tried on which the atom stays behind in place of one of the sheet's, or carries one away, so a lower route may exist.", "lab_check": "This kind missed its only measured barrier: r²SCAN+rVV10 gives 4.2 eV for H through flat graphene, four times the 1.0 eV that one lab infers for it (Sun et al., arXiv:1912.09220), perhaps of another process. H's binding to graphene is within 3% of a value inferred from its lifetime on graphite, and Si's bond in graphene's vacancy within 4% of its imaged length. Six of seven observed sites or moments are right. The exception is H on h-BN, which is seen on B in a thin film, and here rests unbonded. Nothing is checked for the chalcogenides, or for a barrier at a defect.", "known_errors": "The search can miss a lower path or minimum. Two random cases that were searched again, harder and from another seed, gave the same within 1 meV, which is too few to say how often. The cell's size is still untested for atoms. The other functionals are at the main one's lattice constant, so part of their spread is strain. In graphene and h-BN, RPBE gains about 0.8 eV for each Å by which the sheet's bonds lengthen in all, which can be most of a low barrier, and rev-vdW-DF2 a third of that. ", "definitions": "A minimum counts if the guest has pulled none of the sheet's atoms from its place and lies within 3.2 Å of the defect's axis, or else only where no other was found. A landing is the lowest such one that an atom dropped from that side relaxed into, which can lie within the sheet, or any lower one on the paths at over 2.1 Å from the middle on that side, if the way from there has the same top. A barrier is the path's top over that landing, so it leaves out the energy to get away again afterwards. The binding energy is the free atom's and the empty sheet's, less that of the deepest minimum that counts, which needn't lie on the path. A height is over the sheet's middle plane, as that lies about the atom.", "doubts": ["Some of these results are doubtful; see the notes after them."], "empty_sheet": {"cell": "W27S52", "lattice_constant_A": 3.175, "faces_are_alike": true, "widest_straight_channel_radius_to_the_nuclei_A": 1.74, "cell_moment_muB": 0, "gap_between_the_cells_levels_at_Γ_eV": {"r²SCAN+rVV10": 1.37, "HSE06+D3(BJ)": 1.82}, "about": "It was relaxed from the lowest form that an earlier search, in our DFT code, had found from starts near the plain cut. One whose atoms have hopped to other sites could be lower.", "largest_move_as_the_opening_relaxed_A": 0.2}, "free_atom_moment_muB": {"r²SCAN+rVV10": 1.0, "HSE06+D3(BJ)": 1.0, "rev-vdW-DF2": 1.0, "RPBE+D3(0)": 1.0}, "outcome": "In r²SCAN+rVV10 the top lies 2.1 eV over the free atom, so a landed atom leaves the sheet more easily than it passes, unless leaving has as high a barrier, which wasn't calculated.", "energies": {"barrier_from_above_eV": {"r²SCAN+rVV10": 4.74, "HSE06+D3(BJ)": 4.39, "rev-vdW-DF2": 4.73, "RPBE+D3(0)": 4.87}, "binding_energy_eV": {"r²SCAN+rVV10": 2.65, "HSE06+D3(BJ)": 3.11, "rev-vdW-DF2": 2.62, "RPBE+D3(0)": 2.25}, "top_over_the_free_atom_eV": {"r²SCAN+rVV10": 2.09, "HSE06+D3(BJ)": 1.28, "rev-vdW-DF2": 2.11, "RPBE+D3(0)": 2.61}, "deepest_minimum_over_half_a_molecule_of_Br₂_eV": {"r²SCAN+rVV10": -1.5, "HSE06+D3(BJ)": -1.96, "rev-vdW-DF2": -1.38, "RPBE+D3(0)": -1.14}, "top_over_half_a_molecule_of_Br₂_eV": {"r²SCAN+rVV10": 3.24, "HSE06+D3(BJ)": 2.44, "rev-vdW-DF2": 3.34, "RPBE+D3(0)": 3.73}, "deepest_minimum_over_an_adatom_on_the_perfect_sheet_eV": {"r²SCAN+rVV10": -1.97, "HSE06+D3(BJ)": -2.4, "rev-vdW-DF2": -1.81, "RPBE+D3(0)": -1.54}, "top_over_an_adatom_on_the_perfect_sheet_eV": {"r²SCAN+rVV10": 2.77, "HSE06+D3(BJ)": 1.99, "rev-vdW-DF2": 2.91, "RPBE+D3(0)": 3.33}}, "agreement": {"barrier_from_above": "The 4 functionals span 0.48 eV (10% of r²SCAN+rVV10's value), and agree on the sign.", "binding_energy": "The 4 functionals span 0.86 eV (32% of r²SCAN+rVV10's value), and agree on the sign.", "top_over_the_free_atom": "The 4 functionals span 1.33 eV (64% of r²SCAN+rVV10's value), and agree on the sign."}, "the_guest's_vibrations_per_cm": {"about": "Harmonic, and negative where imaginary. The sheet is held still, so the top's lowest, which is taken as the one along the path, can be real. Those under about 100, or 200 for H, are within the noise.", "at_the_landing_from_above": [175, 175, 181], "at_the_top": [-22, 263, 264]}, "what_zero_point_energy_would_add_to_the_barrier_eV": 0.0, "rates": {"about": "Passages a second of an atom at the upper landing, by harmonic transition-state theory with no tunnelling: the prefactor times exp(−barrier/kT). The prefactor has only the guest's own vibrations and zero-point energy, with the sheet held still and soft or imaginary modes taken as at least 50 cm⁻¹, so it's rough, by a factor of ten or more. It leaves out getting away on the far side, and the atom's leaving, pairing or etching the sheet by easier ways.", "at_25_C": {"log10_of_the_prefactor_per_s": 12.4, "log10_of_the_rate_per_s": {"r²SCAN+rVV10": -67.8, "HSE06+D3(BJ)": -61.8, "rev-vdW-DF2": -67.6, "RPBE+D3(0)": -70.0}, "spread_in_decades": 8.1}, "at_400_C": {"log10_of_the_prefactor_per_s": 12.4, "log10_of_the_rate_per_s": {"r²SCAN+rVV10": -23.1, "HSE06+D3(BJ)": -20.5, "rev-vdW-DF2": -23.0, "RPBE+D3(0)": -24.1}, "spread_in_decades": 3.6}}, "landing_from_above": {"height_A": 1.96, "nearest_neighbours_A": {"W": [2.58, 2.59, 2.59]}, "moment_in_the_guest's_paw_sphere_muB": 0.0, "guest_bader_charge_e": -0.39, "largest_move_of_a_sheet_atom_A": 0.23, "cell_moment_muB": {"r²SCAN+rVV10": 1.0, "HSE06+D3(BJ)": 1.0, "rev-vdW-DF2": 1.0, "RPBE+D3(0)": 1.0}, "gap_between_the_cells_levels_at_Γ_eV": {"r²SCAN+rVV10": 0.58, "HSE06+D3(BJ)": 1.06}}, "top_of_the_path": {"height_A": -0.02, "nearest_neighbours_A": {"W": [2.39, 2.39, 2.6]}, "moment_in_the_guest's_paw_sphere_muB": 0.03, "guest_bader_charge_e": -0.5, "largest_move_of_a_sheet_atom_A": 1.43, "sheet_bonds_opened": ["W–W from 2.83 to 4.48 Å", "W–W from 2.83 to 4.48 Å", "W–W from 2.83 to 3.79 Å"], "sheet_bonds_made": ["S–W from 4.15 to 2.64 Å", "S–W from 4.15 to 2.65 Å"], "cell_moment_muB": {"r²SCAN+rVV10": 1.0, "HSE06+D3(BJ)": 1.0, "rev-vdW-DF2": 1.0, "RPBE+D3(0)": 1.0}, "gap_between_the_cells_levels_at_Γ_eV": {"r²SCAN+rVV10": 0.56, "HSE06+D3(BJ)": 0.91}, "energy_of_deforming_the_sheet_alone_eV": 6.54}, "path": {"about": "From above to below, in r²SCAN+rVV10 on the quicker settings and the coarser mesh. Energies count from the landing from above, and the images' include the smearing's entropy. Images are only roughly relaxed, on springs, and can lie a few per cent over a saddle. Of two humps in a hop that mirror each other only one was climbed.", "steps": [{"minimum_eV": 0.0, "height_A": 1.96, "nearest_neighbours_A": {"W": [2.58, 2.59, 2.59]}}, {"hop": "climbed", "top_eV": 4.4, "images_height_A": [1.96, 1.61, 1.35, 1.22, 0.73, 0.21, -0.02, -0.79, -1.26, -1.38, -1.62, -1.96], "images_eV": [0.0, 0.57, 2.34, 3.66, 4.14, 4.52, 4.4, 4.08, 3.63, 2.43, 0.61, 0.0], "images_cell_moment_muB": [1.0, 1.0, 1.0, 1.0, 1.0, 1.0, 1.0, 1.0, 1.0, 1.0, 1.0, 1.0]}, {"minimum_eV": 0.0, "height_A": -1.96, "nearest_neighbours_A": {"W": [2.58, 2.59, 2.59]}}], "crosses_this_far_from_the_axis_A": 0.5, "higher_paths_tops_eV": [4.59]}, "structures": {"about": "Cartesian positions in Å, from r²SCAN+rVV10, of the guest and then of 24 of the sheet's atoms about its way.", "cell": [[14.286, 8.248, 0.0], [-14.286, 8.248, 0.0], [0.0, 0.0, 17.0]], "empty": ["W 3.12 -1.80 0.00", "W 1.42 0.82 0.00", "S 3.06 0.02 1.55", "S 3.06 0.02 -1.55", "W 4.72 0.92 0.00", "W -1.42 0.82 0.00", "W -3.15 3.63 0.00", "S -1.54 2.64 1.55", "S -1.54 2.64 -1.55", "W 0.00 3.61 0.00", "S 1.54 2.64 1.55", "S 1.54 2.64 -1.55", "W 3.15 3.63 0.00", "W -1.56 -4.54 0.00", "W -3.12 -1.80 0.00", "S -1.51 -2.66 1.55", "S -1.51 -2.66 -1.55", "W 1.56 -4.54 0.00", "W 0.00 -1.64 0.00", "S 1.51 -2.66 1.55", "S 1.51 -2.66 -1.55", "W -4.72 0.92 0.00", "S -3.06 0.02 1.55", "S -3.06 0.02 -1.55"], "landing_from_above": ["Br 0.02 -0.01 2.01", "W 3.13 -1.81 0.04", "W 1.53 0.95 0.15", "S 3.20 0.01 1.61", "S 3.05 0.04 -1.48", "W 4.75 0.92 0.01", "W -1.49 0.85 0.10", "W -3.16 3.64 -0.01", "S -1.61 2.74 1.59", "S -1.52 2.63 -1.50", "W 0.01 3.64 0.05", "S 1.62 2.80 1.63", "S 1.55 2.67 -1.50", "W 3.17 3.67 0.01", "W -1.59 -4.58 0.01", "W -3.15 -1.83 0.05", "S -1.61 -2.80 1.63", "S -1.54 -2.67 -1.51", "W 1.57 -4.57 0.01", "W -0.07 -1.79 0.14", "S 1.58 -2.78 1.61", "S 1.49 -2.65 -1.48", "W -4.74 0.92 -0.01", "S -3.18 0.02 1.60", "S -3.04 -0.01 -1.51"], "top_of_the_path": ["Br 0.40 0.23 -0.02", "W 3.20 -2.02 0.00", "W 2.66 1.53 0.00", "S 3.27 -0.17 1.58", "S 3.27 -0.17 -1.58", "W 4.99 0.63 0.00", "W -1.81 1.14 0.00", "W -3.21 3.71 0.00", "S -1.66 2.86 1.62", "S -1.65 2.86 -1.62", "W -0.15 3.79 0.00", "S 1.49 2.91 1.58", "S 1.49 2.91 -1.58", "W 3.04 4.00 0.00", "W -1.65 -4.58 0.00", "W -3.12 -1.80 0.00", "S -1.57 -2.76 1.59", "S -1.57 -2.76 -1.58", "W 1.61 -4.64 0.00", "W 0.09 -2.14 0.01", "S 1.65 -2.87 1.62", "S 1.65 -2.86 -1.61", "W -4.79 0.87 0.00", "S -3.18 0.02 1.59", "S -3.18 0.02 -1.59"]}, "notes_on_the_results": {"doubts": ["The top of the path lies at 2.05 eV from the free guest in r²SCAN+rVV10's final single points on the coarser mesh, but at 1.72 on the quicker settings, so either the softer datasets matter that much, or one of those runs is in another state."]}, "run_times": ["r²SCAN+rVV10 relaxations of the perfect sheet's unit in VASP, at eight lattice constants (3 atoms): 508 s on 32 vCPUs (AMD EPYC).", "r²SCAN+rVV10 relaxation in VASP, with any trials of other spin states, 5 runs (79 to 80 atoms): 313 to 7,996 s each on 32 vCPUs (AMD EPYC).", "a search for resting places and paths, by the learned potential PET-MAD-S 1.6 (80 atoms): 1,106 s on 8 vCPUs (AMD EPYC).", "r²SCAN+rVV10 relaxation of one image across its path, in VASP, 18 runs (80 atoms): 1,332 to 9,050 s each on 16 vCPUs (AMD EPYC, Intel Xeon).", "r²SCAN+rVV10 search for a saddle in VASP, with the guest's vibrations and any trials of other spin states there, 2 runs (80 atoms): 3,616 to 6,725 s each on 32 vCPUs (AMD EPYC, Intel Xeon).", "single points in VASP, with any trials of other spin states, by r²SCAN+rVV10, rev-vdW-DF2, RPBE+D3(0), 3 runs (79 to 80 atoms): 3,102 to 19,910 s each on 16 vCPUs (AMD EPYC).", "single points in VASP, with any trials of other spin states, by r²SCAN+rVV10, HSE06+D3(BJ), 3 runs (79 to 80 atoms): 2,328 to 13,211 s each on 32 vCPUs (AMD EPYC).", "single points in VASP, with any trials of other spin states, by r²SCAN+rVV10 (79 atoms): 6,464 s on 16 vCPUs (AMD EPYC).", "the guest's vibrations by finite differences, in r²SCAN+rVV10, in VASP (80 atoms): 3,559 s on 16 vCPUs (AMD EPYC).", "single points in VASP, with any trials of other spin states, by r²SCAN+rVV10, rev-vdW-DF2, RPBE+D3(0), 2 runs (1 to 2 atoms): 231 to 822 s each on 8 vCPUs (AMD EPYC).", "single points in VASP, with any trials of other spin states, by r²SCAN+rVV10, HSE06+D3(BJ), 2 runs (1 to 2 atoms): 212 to 534 s each on 8 vCPUs (AMD EPYC).", "single points in VASP, with any trials of other spin states, by r²SCAN+rVV10 (1 atoms): 458 s on 8 vCPUs (AMD EPYC).", "r²SCAN+rVV10 relaxation in VASP, with any trials of other spin states (2 atoms): 178 s on 8 vCPUs (AMD EPYC)."]}